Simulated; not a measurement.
{"material": "Sc₃CoC₄ on ZnTe(110)", "family": "metallic compounds on III–V and II–VI semiconductors", "design": {"semiconductor": "ZnTe", "face": "(110)", "contact": "Sc3CoC4"}, "name": "Sc₃CoC₄ on ZnTe(110)", "semiconductor": "ZnTe", "semiconductor_face": "(110)", "contact": "Sc3CoC4", "contact_structure": "relaxed from COD 4109719", "contact_space_group": "Immm", "spin": "none, so any magnetic order is left out", "terminating_element": null, "segregated_element": null, "method": "Periodic cells of alternating semiconductor and contact, each with two interfaces and its own orientation of the contact, which takes the strain. The learned potential PET-MAD chose each cell's endings and arrangement. Our DFT code then relaxed all but the semiconductor's middle in r²SCAN (PAW, 480 eV). A barrier joins r²SCAN's Fermi level to the bulk's HSE06 band edges through the electrostatic potential in that middle, with spin–orbit coupling in the valence edge. It and the interface energy are means of the cell's two interfaces. The interface energy is against the bulk semiconductor and the strained contact, whose strain energy is the learned potential's, at the chemical potentials given, which are in the middle of any range that is left free, and against the pure element for any added atoms. That with no reservoir has each cell at the potentials that favour it least, of those that the two crystals allow. A relaxation has settled once its forces are under 0.12 eV/Å and the next step promises under 0.03 eV, or once they are under 0.35 eV/Å and two steps have gained under 0.03 eV.", "check_against_measurements": {"summary": "This method failed its comparison with measurements on such contacts. Against 47 published barriers of cleanly laid contacts on III–V crystals, nearly all pure metals and two on an antimony-covered face, it was 0.30 eV off (root mean square), and 0.19 eV too low on average. The difference between two contacts on one crystal was 0.22 eV off, which is worse than the 0.17 eV of predicting none, though the difference between two semiconductors under one metal did beat that. These compounds, the ordered alloys and interface energies are unchecked. So these values are this method's, and aren't known to be a real contact's.", "properties": {}}, "notes": ["with one cell, the barrier is that of the arrangement found, and another search could give a different one", "every interface is clean and at 0 K; the search lets the outer 3 to 4 Å of each crystal mix, which for a reactive metal can take up most or all of the contact, as that may be only 11 Å thick", "the search is short and can miss the lowest arrangement, and the barriers have no image lowering or band bending", "the k-mesh is shifted to leave out the zone's centre, so states at a band's very edge aren't sampled; a negative barrier means that the Fermi level lies in the band, and its size is rough", "VASP supplied the band edges' small steps from the k-mesh to the true extrema, and the spin–orbit shift", "the comparison with measurements above has no II–VI crystal; in a separate one, electron barriers on ZnS, ZnTe and CdTe were nearly 0.4 eV too low"], "caution": "Some of these results are doubtful; see the notes after them.", "electron_barrier_eV": 0.42, "hole_barrier_eV": 1.54, "hse06_band_gap_eV": 1.96, "interface_energy_J_per_m2": 0.13, "interface_energy_with_no_reservoir_J_per_m2": 1.37, "values_are": "means over the cells", "cells_without_a_result": 0, "barrier_standard_error_eV": 0.14, "barrier_standard_error_is": "from the 0.14 eV by which such a contact's cells usually scatter", "chemical_potentials_against_the_elements_eV": {"Zn": -0.57, "Te": -0.57, "Sc": -0.54, "Co": -1.63, "C": -0.41}, "cells": [{"contact_face": "(101)", "contact_strains_percent": [0.2, -1.4], "area_angstrom2": 105.8, "formula": "C48Co12Sc48Te48Zn42", "electron_barrier_eV": 0.42, "hole_barrier_eV": 1.54, "interface_energy_J_per_m2": 0.13, "k_mesh": [4, 2, 1], "largest_force_eV_per_angstrom": 0.089, "relaxation_settled": true, "thickest_mixed_layer_angstrom": 0.0, "contact_atoms": 108, "contact_atoms_over_3.6_angstrom_from_the_semiconductors": 82, "structure_from_the_learned_potential": {"lattice_angstrom": [[8.647, 0.0, 0.0], [0.0, 12.229, 0.0], [-1.079, 3.207, 36.824]], "species": ["C", "C", "C", "C", "C", "C", "C", "C", "Co", "Co", "Co", "Co", "C", "C", "C", "C", "C", "C", "C", "C", "Sc", "Sc", "Sc", "Sc", "Sc", "Sc", "Sc", "Sc", "Sc", "Sc", "Sc", "Sc", "Zn", "Zn", "Te", "Te", "Te", "Te", "Te", "Te", "Te", "Te", "Zn", "Zn", "Zn", "Zn", "Zn", "Zn", "Te", "Te", "Te", "Te", "Zn", "Zn", "Te", "Te", "Te", "Te", "Zn", "Zn", "Zn", "Zn", "Te", "Te", "Te", "Te", "Zn", "Zn", "Zn", "Zn", "Te", "Te", "Te", "Te", "Zn", "Zn", "Zn", "Zn", "Te", "Te", "Te", "Te", "Zn", "Zn", "Zn", "Zn", "Te", "Te", "Te", "Te", "Zn", "Zn", "Zn", "Zn", "Te", "Te", "Te", "Te", "Zn", "Zn", "Zn", "Zn", "Te", "Te", "Te", "Te", "Zn", "Zn", "Zn", "Zn", "Zn", "Zn", "Zn", "Zn", "Te", "Te", "Te", "Te", "Te", "Te", "Te", "Te", "Sc", "Sc", "Sc", "Sc", "Sc", "Sc", "Sc", "Sc", "Sc", "Sc", "Sc", "Sc", "C", "C", "C", "C", "C", "C", "C", "C", "Co", "Co", "Co", "Co", "C", "C", "C", "C", "C", "C", "C", "C", "Sc", "Sc", "Sc", "Sc", "Sc", "Sc", "Sc", "Sc", "Sc", "Sc", "Sc", "Sc", "C", "C", "C", "C", "C", "C", "C", "C", "Co", "Co", "Co", "Co", "C", "C", "C", "C", "C", "C", "C", "C", "Sc", "Sc", "Sc", "Sc", "Sc", "Sc", "Sc", "Sc", "Sc", "Sc", "Sc", "Sc"], "cartesian_positions_angstrom": [[3.576, 6.939, -15.821], [7.9, 6.939, -15.821], [0.735, 6.942, -15.816], [5.059, 6.942, -15.816], [7.233, 0.886, -15.595], [2.909, 0.886, -15.595], [5.725, 0.885, -15.6], [1.401, 0.885, -15.6], [6.482, 5.572, -15.302], [2.158, 5.572, -15.302], [4.318, 11.672, -15.256], [8.642, 11.673, -15.256], [5.701, 10.247, -14.87], [1.377, 10.247, -14.87], [2.935, 10.25, -14.867], [7.259, 10.25, -14.867], [7.893, 4.243, -14.662], [3.569, 4.243, -14.663], [0.748, 4.245, -14.661], [5.072, 4.245, -14.661], [2.159, 8.176, -14.651], [6.482, 8.176, -14.651], [8.644, 2.084, -14.216], [4.32, 2.084, -14.216], [2.155, 12.008, -13.77], [6.479, 12.008, -13.77], [8.643, 6.26, -13.796], [4.319, 6.26, -13.796], [4.318, 9.79, -13.127], [8.642, 9.79, -13.127], [2.162, 4.349, -12.963], [6.486, 4.349, -12.963], [8.65, 0.03, -11.891], [4.326, 0.029, -11.89], [6.484, 7.569, -11.908], [2.16, 7.569, -11.908], [6.483, 1.782, -11.724], [2.16, 1.782, -11.724], [4.324, 4.738, -9.927], [0.0, 4.737, -9.927], [8.647, 10.662, -9.727], [4.323, 10.66, -9.727], [6.487, 9.128, -9.654], [2.163, 9.128, -9.654], [6.487, 3.315, -9.428], [2.164, 3.316, -9.428], [4.322, 6.087, -7.578], [-0.002, 6.088, -7.578], [6.486, 1.518, -7.564], [2.162, 1.518, -7.564], [2.16, 7.608, -7.562], [6.483, 7.608, -7.562], [4.326, 12.231, -7.516], [8.649, 12.231, -7.516], [0.0, 10.701, -5.405], [0.0, 4.586, -5.405], [4.324, 10.701, -5.405], [4.324, 4.586, -5.405], [2.162, 3.057, -5.405], [2.162, 9.172, -5.405], [6.486, 3.057, -5.405], [6.486, 9.172, -5.405], [2.162, 1.529, -3.243], [2.162, 7.643, -3.243], [6.486, 1.529, -3.243], [6.486, 7.643, -3.243], [4.324, 6.115, -3.243], [4.324, 0.0, -3.243], [0.0, 6.115, -3.243], [0.0, 0.0, -3.243], [4.324, 4.586, -1.081], [4.324, 10.701, -1.081], [0.0, 4.586, -1.081], [0.0, 10.701, -1.081], [6.486, 9.172, -1.081], [6.486, 3.057, -1.081], [2.162, 9.172, -1.081], [2.162, 3.057, -1.081], [6.486, 7.643, 1.081], [6.486, 1.529, 1.081], [2.162, 7.643, 1.081], [2.162, 1.529, 1.081], [0.0, 0.0, 1.081], [0.0, 6.115, 1.081], [4.324, 0.0, 1.081], [4.324, 6.115, 1.081], [0.0, 10.701, 3.243], [0.0, 4.586, 3.243], [4.324, 10.701, 3.243], [4.324, 4.586, 3.243], [2.162, 3.057, 3.243], [2.162, 9.172, 3.243], [6.486, 3.057, 3.243], [6.486, 9.172, 3.243], [2.162, 1.529, 5.405], [2.162, 7.643, 5.405], [6.486, 1.529, 5.405], [6.486, 7.643, 5.405], [4.324, 6.115, 5.405], [4.324, 0.0, 5.405], [0.0, 6.115, 5.405], [0.0, 0.0, 5.405], [4.379, 10.663, 7.525], [8.594, 4.544, 7.526], [4.271, 4.544, 7.526], [0.056, 10.663, 7.525], [2.213, 9.146, 7.578], [2.114, 3.028, 7.581], [6.537, 9.146, 7.578], [6.438, 3.028, 7.581], [4.27, 6.21, 9.499], [8.594, 6.21, 9.499], [4.386, 0.091, 9.507], [0.062, 0.091, 9.507], [2.24, 1.565, 9.866], [2.09, 7.683, 9.857], [6.563, 1.565, 9.867], [6.414, 7.683, 9.857], [3.66, 10.635, 11.498], [7.983, 10.635, 11.499], [0.676, 4.543, 11.508], [5.0, 4.543, 11.508], [5.466, 8.593, 12.695], [7.499, 2.504, 12.689], [1.142, 8.593, 12.695], [3.176, 2.504, 12.689], [7.545, 6.242, 13.363], [1.086, 0.138, 13.34], [5.41, 0.138, 13.34], [3.222, 6.243, 13.363], [3.263, 10.313, 14.208], [7.586, 10.313, 14.208], [1.054, 4.202, 14.222], [5.377, 4.202, 14.223], [0.288, 2.062, 14.377], [8.345, 8.167, 14.392], [4.612, 2.062, 14.377], [4.021, 8.167, 14.392], [2.509, 8.175, 14.396], [6.833, 8.175, 14.396], [1.804, 2.07, 14.386], [6.128, 2.07, 14.386], [3.226, 0.716, 14.856], [1.084, 6.825, 14.879], [7.55, 0.716, 14.857], [5.408, 6.825, 14.879], [1.814, 11.565, 15.343], [6.138, 11.565, 15.343], [6.816, 5.449, 15.367], [2.492, 5.449, 15.367], [8.299, 5.457, 15.38], [4.66, 11.573, 15.362], [0.337, 11.573, 15.362], [3.975, 5.457, 15.38], [5.412, 9.414, 15.971], [7.552, 3.324, 15.991], [1.088, 9.414, 15.971], [3.228, 3.324, 15.991], [5.394, 1.242, 16.512], [7.566, 7.319, 16.55], [1.07, 1.242, 16.512], [3.242, 7.319, 16.55], [3.241, 11.345, 17.202], [5.399, 5.228, 17.257], [7.565, 11.345, 17.202], [1.075, 5.228, 17.257], [4.669, 3.092, 17.837], [6.843, 9.181, 17.814], [0.345, 3.092, 17.837], [2.519, 9.181, 17.814], [3.96, 9.181, 17.812], [6.121, 3.093, 17.842], [8.284, 9.181, 17.812], [1.798, 3.093, 17.842], [5.402, 7.802, 18.259], [7.559, 1.716, 18.221], [1.078, 7.802, 18.259], [3.235, 1.716, 18.221], [4.676, 0.332, 18.599], [6.833, 6.418, 18.671], [0.353, 0.332, 18.599], [2.51, 6.418, 18.671], [3.967, 6.418, 18.674], [6.118, 0.333, 18.605], [8.29, 6.418, 18.674], [1.795, 0.333, 18.605], [5.404, 10.393, 19.178], [7.564, 4.308, 19.316], [1.08, 10.393, 19.178], [3.24, 4.308, 19.316], [5.399, 2.196, 19.933], [7.564, 8.245, 19.94], [1.075, 2.196, 19.933], [3.241, 8.245, 19.94], [3.241, 0.058, 20.424], [5.403, 6.193, 20.605], [7.564, 0.058, 20.424], [1.079, 6.193, 20.605]]}, "structure_relaxed_in_r2scan": {"lattice_angstrom": [[8.647, 0.0, 0.0], [0.0, 12.229, 0.0], [-1.091, 3.233, 36.948]], "species": ["C", "C", "C", "C", "C", "C", "C", "C", "Co", "Co", "Co", "Co", "C", "C", "C", "C", "C", "C", "C", "C", "Sc", "Sc", "Sc", "Sc", "Sc", "Sc", "Sc", "Sc", "Sc", "Sc", "Sc", "Sc", "Zn", "Zn", "Te", "Te", "Te", "Te", "Te", "Te", "Te", "Te", "Zn", "Zn", "Zn", "Zn", "Zn", "Zn", "Te", "Te", "Te", "Te", "Zn", "Zn", "Te", "Te", "Te", "Te", "Zn", "Zn", "Zn", "Zn", "Te", "Te", "Te", "Te", "Zn", "Zn", "Zn", "Zn", "Te", "Te", "Te", "Te", "Zn", "Zn", "Zn", "Zn", "Te", "Te", "Te", "Te", "Zn", "Zn", "Zn", "Zn", "Te", "Te", "Te", "Te", "Zn", "Zn", "Zn", "Zn", "Te", "Te", "Te", "Te", "Zn", "Zn", "Zn", "Zn", "Te", "Te", "Te", "Te", "Zn", "Zn", "Zn", "Zn", "Zn", "Zn", "Zn", "Zn", "Te", "Te", "Te", "Te", "Te", "Te", "Te", "Te", "Sc", "Sc", "Sc", "Sc", "Sc", "Sc", "Sc", "Sc", "Sc", "Sc", "Sc", "Sc", "C", "C", "C", "C", "C", "C", "C", "C", "Co", "Co", "Co", "Co", "C", "C", "C", "C", "C", "C", "C", "C", "Sc", "Sc", "Sc", "Sc", "Sc", "Sc", "Sc", "Sc", "Sc", "Sc", "Sc", "Sc", "C", "C", "C", "C", "C", "C", "C", "C", "Co", "Co", "Co", "Co", "C", "C", "C", "C", "C", "C", "C", "C", "Sc", "Sc", "Sc", "Sc", "Sc", "Sc", "Sc", "Sc", "Sc", "Sc", "Sc", "Sc"], "cartesian_positions_angstrom": [[3.594, 6.929, -15.876], [7.918, 6.929, -15.876], [0.73, 6.927, -15.882], [5.053, 6.927, -15.882], [7.218, 0.874, -15.671], [2.894, 0.874, -15.671], [5.752, 0.874, -15.674], [1.428, 0.874, -15.674], [6.485, 5.588, -15.357], [2.162, 5.588, -15.357], [4.323, 11.688, -15.345], [8.646, 11.688, -15.345], [5.73, 10.265, -15.016], [1.406, 10.265, -15.016], [2.916, 10.266, -15.013], [7.239, 10.266, -15.013], [7.917, 4.243, -14.791], [3.594, 4.243, -14.791], [0.73, 4.244, -14.79], [5.054, 4.244, -14.79], [2.16, 8.18, -14.698], [6.484, 8.18, -14.698], [8.647, 2.08, -14.268], [4.323, 2.08, -14.268], [2.16, 11.968, -13.828], [6.484, 11.968, -13.828], [8.647, 6.253, -13.848], [4.323, 6.253, -13.848], [4.323, 9.735, -13.221], [8.646, 9.735, -13.221], [2.162, 4.336, -13.101], [6.486, 4.336, -13.101], [8.647, -0.122, -11.927], [4.324, -0.122, -11.927], [6.485, 7.62, -11.924], [2.162, 7.62, -11.924], [6.486, 1.814, -11.826], [2.162, 1.814, -11.826], [4.324, 4.736, -9.925], [-0.0, 4.736, -9.925], [8.647, 10.674, -9.64], [4.323, 10.674, -9.64], [6.485, 9.157, -9.649], [2.161, 9.157, -9.649], [6.486, 3.299, -9.51], [2.162, 3.299, -9.51], [4.324, 6.08, -7.624], [0.0, 6.081, -7.624], [6.486, 1.546, -7.562], [2.162, 1.546, -7.562], [2.162, 7.6, -7.534], [6.486, 7.6, -7.534], [4.324, 12.254, -7.524], [8.647, 12.254, -7.524], [0.0, 10.701, -5.405], [0.0, 4.586, -5.405], [4.324, 10.701, -5.405], [4.324, 4.586, -5.405], [2.162, 3.057, -5.405], [2.162, 9.172, -5.405], [6.486, 3.057, -5.405], [6.486, 9.172, -5.405], [2.162, 1.529, -3.243], [2.162, 7.643, -3.243], [6.486, 1.529, -3.243], [6.486, 7.643, -3.243], [4.324, 6.115, -3.243], [4.324, 0.0, -3.243], [0.0, 6.115, -3.243], [0.0, 0.0, -3.243], [4.324, 4.586, -1.081], [4.324, 10.701, -1.081], [0.0, 4.586, -1.081], [0.0, 10.701, -1.081], [6.486, 9.172, -1.081], [6.486, 3.057, -1.081], [2.162, 9.172, -1.081], [2.162, 3.057, -1.081], [6.486, 7.643, 1.081], [6.486, 1.529, 1.081], [2.162, 7.643, 1.081], [2.162, 1.529, 1.081], [0.0, 0.0, 1.081], [0.0, 6.115, 1.081], [4.324, 0.0, 1.081], [4.324, 6.115, 1.081], [0.0, 10.701, 3.243], [0.0, 4.586, 3.243], [4.324, 10.701, 3.243], [4.324, 4.586, 3.243], [2.162, 3.057, 3.243], [2.162, 9.172, 3.243], [6.486, 3.057, 3.243], [6.486, 9.172, 3.243], [2.162, 1.529, 5.405], [2.162, 7.643, 5.405], [6.486, 1.529, 5.405], [6.486, 7.643, 5.405], [4.324, 6.115, 5.405], [4.324, 0.0, 5.405], [0.0, 6.115, 5.405], [0.0, 0.0, 5.405], [4.396, 10.655, 7.5], [8.576, 4.535, 7.503], [4.252, 4.535, 7.503], [0.072, 10.655, 7.5], [2.235, 9.138, 7.62], [2.088, 3.018, 7.623], [6.559, 9.138, 7.62], [6.412, 3.018, 7.623], [4.298, 6.176, 9.521], [8.622, 6.176, 9.521], [4.348, 0.056, 9.527], [0.024, 0.056, 9.528], [2.207, 1.528, 9.854], [2.117, 7.646, 9.84], [6.53, 1.528, 9.854], [6.441, 7.646, 9.84], [3.689, 10.603, 11.479], [8.013, 10.603, 11.479], [0.671, 4.522, 11.49], [4.994, 4.522, 11.49], [5.46, 8.585, 12.722], [7.492, 2.523, 12.713], [1.136, 8.585, 12.722], [3.168, 2.523, 12.713], [7.553, 6.245, 13.377], [1.073, 0.16, 13.344], [5.396, 0.16, 13.344], [3.23, 6.245, 13.377], [3.252, 10.341, 14.184], [7.576, 10.341, 14.184], [1.052, 4.232, 14.203], [5.375, 4.232, 14.203], [0.313, 2.062, 14.391], [8.313, 8.167, 14.405], [4.637, 2.062, 14.391], [3.989, 8.167, 14.405], [2.524, 8.188, 14.455], [6.848, 8.188, 14.455], [1.783, 2.083, 14.439], [6.106, 2.083, 14.44], [3.219, 0.733, 14.837], [1.084, 6.846, 14.865], [7.543, 0.733, 14.837], [5.408, 6.846, 14.865], [1.793, 11.597, 15.339], [6.116, 11.597, 15.339], [6.828, 5.482, 15.374], [2.504, 5.482, 15.374], [8.293, 5.489, 15.392], [4.66, 11.607, 15.362], [0.336, 11.607, 15.362], [3.969, 5.489, 15.392], [5.403, 9.433, 15.99], [7.547, 3.34, 16.001], [1.08, 9.433, 15.99], [3.223, 3.34, 16.001], [5.389, 1.277, 16.585], [7.56, 7.346, 16.619], [1.065, 1.277, 16.585], [3.236, 7.346, 16.619], [3.232, 11.362, 17.228], [5.393, 5.233, 17.279], [7.556, 11.362, 17.228], [1.07, 5.233, 17.279], [4.655, 3.117, 17.855], [6.83, 9.205, 17.833], [0.332, 3.117, 17.855], [2.506, 9.205, 17.833], [3.962, 9.204, 17.826], [6.13, 3.117, 17.862], [8.286, 9.204, 17.826], [1.806, 3.117, 17.862], [5.396, 7.825, 18.278], [7.554, 1.73, 18.253], [1.072, 7.825, 18.278], [3.23, 1.73, 18.252], [4.666, 0.34, 18.625], [6.823, 6.439, 18.705], [0.342, 0.34, 18.625], [2.5, 6.439, 18.705], [3.968, 6.44, 18.707], [6.12, 0.339, 18.623], [8.291, 6.44, 18.707], [1.796, 0.339, 18.623], [5.394, 10.428, 19.212], [7.556, 4.326, 19.32], [1.07, 10.428, 19.212], [3.232, 4.325, 19.32], [5.393, 2.193, 19.901], [7.556, 8.281, 19.913], [1.07, 2.193, 19.901], [3.232, 8.281, 19.913], [3.231, 0.082, 20.46], [5.395, 6.217, 20.591], [7.555, 0.082, 20.46], [1.071, 6.217, 20.591]]}}], "notes_on_the_results": {"notes": ["in cell 1 the two interfaces together are rich in the semiconductor's anions, as the search could choose among a face's endings and add atoms; a real contact with fewer to draw on could have another barrier", "the search could add or remove atoms at the chemical potentials given, as if from a reservoir, and the interface energy includes what that gained; had the two crystals been their only source, with pure elements left over, the same cells would give 1.37 J/m², or less if those elements reacted in turn", "the calculated gap is 0.2 to 0.4 eV narrower than the measured one"]}, "run_times": ["structure search with the learned potential PET-MAD, 5 runs (198 to 252 atoms): 1,252 to 2,023 s each on 16 vCPUs (AMD EPYC, Intel Xeon).", "r²SCAN relaxation in our DFT code (198 atoms): 416 s on 16 vCPUs (AMD EPYC).", "r²SCAN single point in our DFT code (198 atoms): 408 s on 60 vCPUs (AMD EPYC)."]}